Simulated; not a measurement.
{"material": "amorphous SiO₂/largely crystalline HfO₂ with an oxide layer of 75% Al and 25% Li", "family": "dipole layers between amorphous silica and largely crystalline hafnia", "design": {"dopant": "Al", "codopant": "Li", "share": 25}, "added_cations_1e14_per_cm2": {"Al": 5.44, "Li": 1.81}, "method": "Learned potentials made this structure. NEP89 quenched the two films, and PET-MAD relaxed them, and then, with every mass set to 25 u, melted the middle of the stack at 5000 K, held it at 3200 K for 4.5 ps, cooled it to 1400 K in 9 ps and then to 100 K, and relaxed it. r²SCAN at 500 eV (PAW, Γ point, dipole correction) then relaxed it for up to 12 steps, towards 0.12 eV/Å. Atoms tagged 0 stayed where the potentials put them, and those tagged 2 moved as one body. The undoped stacks' and crystalline oxides' values were calculated beforehand in the DFT code, with the same PAW files. A threshold shift is the vacuum step of a blank, which is the same stack with a layer of HfO₂, less this stack's.", "check_against_measurements": "This method missed its check: for six elements, differences between mean shifts were 0.32 V off, where 0.25 was allowed and predicting no change gives 0.44. That supports a large change's direction, and not its size. The other quantities are unchecked. Measured with Al alone, in other stacks: +40 mV for each 10¹⁴/cm² (Suarez-Segovia et al., IEEE Electron Device Letters), and +0.12 V for 0.56 nm of its oxide (Zheng et al., IEEE Transactions on Electron Devices, 2022). No measured shift was compared for Li.", "limits": "There is no silicon channel, gate metal or fixed charge, and the layer was put at the interface by hand. The potentials have no explicit long-range electrostatics. PET-MAD's energies favour large dipoles more than r²SCAN's do, so it probably exaggerates differences between layers. The slab's free faces can set its gap. The melt's height is fixed by an assumed volume for each oxide, which the added thickness mostly repeats.", "note": "This is one small glass. Its step scatters from glass to glass by 0.6 to 1.2 V, depending on the layer, so only the mean of many is a prediction. A state's shares are as the DFT code divides it among the atoms, and another division would give other shares.", "zero_of_the_shifts": "The blank only adds HfO₂ to HfO₂, which should shift nothing, yet its vacuum step lies 0.26 ± 0.05 V from that of the stack with no layer, for an unknown cause. So the zero of these shifts is unsure by about that much, and those from the blank were mostly more negative than the measured ones.", "threshold_shift_of_all_cells_V": {"mean": -0.305, "standard_error": 0.081, "cells": 128, "mean_from_the_stack_with_no_layer": -0.041}, "r2SCAN": {"vacuum_step_hafnia_less_silica_eV": -1.855, "slab_gap_eV": 3.937, "highest_filled_state_shares": {"O": 0.95, "Si": 0.02, "Hf": 0.02, "Al": 0.01, "Li": 0.0}, "lowest_empty_state_shares": {"O": 0.4, "Si": 0.0, "Hf": 0.6, "Al": 0.0, "Li": 0.0}, "threshold_shift_V": 0.516, "largest_force_left_eV_per_angstrom": 0.087, "dopants": {"Al": {"effective_coordination_number": 3.94, "oxygen_bond_angstrom": 1.763, "share_of_its_oxygens_on_Si": 0.58, "share_of_its_oxygens_on_Hf": 0.47}, "Li": {"effective_coordination_number": 2.97, "oxygen_bond_angstrom": 2.079, "share_of_its_oxygens_on_Si": 0.83, "share_of_its_oxygens_on_Hf": 0.17}}, "Si_O_Si_bridges": 41, "oxygens_on_one_Si": 14, "O_O_bonds": 0}, "structure_from_the_learned_potentials": {"cell_angstrom": [10.5, 10.5, 29.0], "elements": "O Si O O O O Si O O O Si O O O Si O O Si O Si O Si O O O Si O Si Si O Si Si O O O O Si O O O O O Si O O O O O Si Si Si Si O O O O O O O O Si O O Si Si Si O O Si O Si O Hf O O O Hf Hf Hf O O O Hf Hf O O O Hf Hf O O Hf O O O O Hf O O Hf Hf Hf O O O O O O Hf O Hf O O O O O Hf O Hf Hf O Hf O Hf O O O O O O Hf O Hf O O O O O Hf Hf O O O O O O O Al O O Al Al Al O O O Li O Al Al O Li", "tags": "101011110110010110111010100010111101110000100001001010100100000101101100222222211122122112121111122112221122211121212121212121212211221212111211111111111111111111", "positions_angstrom": [[0.018, 4.009, 14.045], [9.276, 6.598, 9.117], [0.716, 1.708, 13.005], [2.996, 5.014, 5.4], [6.971, 2.601, 11.147], [7.516, 4.96, 12.458], [8.89, 10.02, 14.998], [3.457, 1.902, 13.376], [1.563, 6.036, 7.131], [8.464, 6.26, 10.478], [2.21, 1.764, 12.354], [9.256, 2.443, 7.685], [2.486, 1.594, 9.125], [3.98, 7.796, 17.67], [8.118, 1.306, 7.574], [7.14, 10.347, 11.15], [3.361, 7.175, 11.314], [5.619, 5.34, 8.671], [4.953, 1.141, 10.409], [3.44, 0.641, 10.086], [5.925, 6.909, 11.802], [3.418, 9.474, 7.654], [5.342, 1.602, 15.268], [8.483, 7.932, 8.599], [3.806, 3.82, 15.057], [4.455, 5.193, 6.103], [5.246, 6.572, 5.741], [1.819, 4.564, 6.468], [10.083, 2.922, 12.963], [4.248, 5.209, 7.761], [4.582, 2.684, 14.276], [0.954, 3.842, 10.581], [1.581, 6.593, 13.435], [1.899, 5.747, 16.351], [0.328, 7.123, 9.064], [8.062, 7.72, 12.628], [4.442, 7.918, 16.078], [1.382, 5.371, 11.002], [0.644, 3.569, 8.972], [4.739, 2.2, 7.817], [10.146, 8.079, 6.69], [4.772, 8.794, 7.078], [7.558, 6.448, 11.812], [6.522, 4.073, 8.152], [7.016, 1.912, 6.54], [3.622, 9.763, 9.257], [6.17, 6.789, 8.199], [2.623, 0.428, 11.477], [5.922, 2.996, 7.061], [5.887, 7.631, 6.826], [6.604, 1.179, 10.434], [8.675, 8.676, 7.173], [2.155, 2.975, 11.258], [8.685, 10.321, 7.222], [10.109, 3.475, 11.415], [0.257, 4.085, 6.365], [2.465, 3.141, 6.989], [5.315, 9.308, 16.123], [2.119, 8.528, 7.507], [7.323, 1.287, 8.988], [10.026, 3.853, 7.818], [3.101, 0.407, 6.921], [5.366, 3.873, 5.801], [4.597, 6.063, 11.415], [0.922, 7.451, 7.57], [7.203, 3.352, 12.553], [3.703, 5.139, 12.42], [9.201, 5.213, 8.218], [2.325, 6.074, 12.134], [5.154, 5.181, 10.185], [3.167, 1.871, 7.669], [7.318, 8.254, 6.336], [9.804, 2.447, 22.07], [8.449, 9.451, 23.531], [3.198, 5.947, 23.54], [8.448, 5.947, 23.532], [9.817, 5.946, 22.063], [7.147, 4.194, 23.17], [9.816, 9.448, 22.062], [10.228, 4.292, 18.321], [6.118, 9.494, 13.54], [6.91, 9.461, 19.837], [1.902, 7.697, 23.17], [7.154, 7.698, 23.162], [1.931, 5.724, 19.274], [8.39, 0.711, 21.58], [5.999, 2.449, 23.598], [0.231, 2.263, 18.055], [8.013, 7.666, 19.449], [3.14, 4.19, 21.589], [5.456, 6.678, 15.808], [1.894, 0.699, 23.178], [1.334, 0.415, 18.397], [1.298, 8.077, 18.678], [7.191, 5.587, 19.106], [8.282, 8.467, 15.286], [5.492, 9.537, 18.302], [0.746, 2.447, 23.6], [5.669, 4.195, 21.786], [7.28, 2.262, 16.778], [3.288, 4.174, 19.512], [4.564, 5.948, 22.068], [0.421, 4.195, 21.787], [6.009, 5.952, 23.59], [9.469, 9.416, 19.778], [9.676, 2.354, 19.972], [3.153, 7.699, 21.586], [5.668, 0.701, 21.786], [4.552, 2.449, 22.077], [9.256, 7.694, 17.798], [3.065, 0.921, 19.398], [4.422, 5.97, 19.898], [6.01, 9.446, 23.592], [6.491, 7.682, 18.091], [5.679, 7.699, 21.774], [9.186, 2.77, 16.437], [7.147, 0.7, 23.169], [7.488, 2.682, 18.792], [4.564, 9.449, 22.07], [0.04, 9.51, 17.797], [3.19, 2.45, 23.558], [3.051, 7.51, 19.464], [8.391, 4.188, 21.581], [8.604, 4.224, 19.509], [0.757, 5.951, 23.594], [10.199, 10.195, 15.893], [3.198, 9.45, 23.542], [4.354, 2.469, 19.992], [0.42, 0.702, 21.787], [3.139, 0.711, 21.591], [5.769, 5.654, 17.584], [4.047, 9.378, 19.908], [1.896, 4.194, 23.176], [8.441, 2.449, 23.549], [9.593, 6.139, 19.91], [0.431, 7.698, 21.777], [1.957, 2.723, 19.12], [8.404, 7.7, 21.576], [8.086, 0.66, 19.483], [0.426, 6.227, 17.995], [0.523, 7.801, 16.119], [0.756, 9.445, 23.593], [9.351, 0.712, 17.978], [8.988, 10.166, 13.413], [4.118, 0.489, 17.911], [6.734, 0.553, 17.898], [7.634, 0.508, 15.458], [1.79, 7.048, 15.125], [3.233, 8.02, 15.064], [1.258, 3.224, 16.48], [5.992, 10.482, 14.984], [2.758, 4.204, 16.335], [10.238, 4.02, 15.742], [6.607, 4.14, 16.686], [8.493, 2.617, 13.247], [3.987, 4.513, 17.652], [6.754, 7.713, 14.428], [9.604, 5.625, 16.19], [9.325, 7.324, 16.016], [7.653, 9.474, 12.555], [5.833, 3.241, 13.394], [4.763, 8.845, 12.294]]}, "structure_after_r2SCAN": {"cell_angstrom": [10.5, 10.5, 29.0], "elements": "O Si O O O O Si O O O Si O O O Si O O Si O Si O Si O O O Si O Si Si O Si Si O O O O Si O O O O O Si O O O O O Si Si Si Si O O O O O O O O Si O O Si Si Si O O Si O Si O Hf O O O Hf Hf Hf O O O Hf Hf O O O Hf Hf O O Hf O O O O Hf O O Hf Hf Hf O O O O O O Hf O Hf O O O O O Hf O Hf Hf O Hf O Hf O O O O O O Hf O Hf O O O O O Hf Hf O O O O O O O Al O O Al Al Al O O O Li O Al Al O Li", "tags": "101011110110010110111010100010111101110000100001001010100100000101101100222222211122122112121111122112221122211121212121212121212211221212111211111111111111111111", "positions_angstrom": [[0.114, 4.009, 14.031], [9.276, 6.598, 9.117], [0.803, 1.706, 13.028], [2.996, 5.014, 5.4], [7.048, 2.596, 11.147], [7.668, 4.922, 12.49], [9.044, 9.995, 14.978], [3.542, 1.918, 13.363], [1.563, 6.036, 7.131], [8.469, 6.245, 10.471], [2.286, 1.774, 12.354], [9.256, 2.443, 7.685], [2.486, 1.594, 9.125], [4.213, 7.746, 17.674], [8.118, 1.306, 7.574], [7.182, 10.363, 11.172], [3.434, 7.146, 11.395], [5.619, 5.34, 8.671], [4.982, 1.157, 10.407], [3.469, 0.644, 10.085], [5.983, 6.798, 11.916], [3.418, 9.474, 7.654], [5.45, 1.558, 15.23], [8.483, 7.932, 8.599], [3.989, 3.814, 15.066], [4.455, 5.193, 6.103], [5.246, 6.572, 5.741], [1.819, 4.564, 6.468], [10.163, 2.904, 12.972], [4.248, 5.209, 7.761], [4.7, 2.655, 14.261], [0.987, 3.836, 10.579], [1.692, 6.57, 13.494], [2.16, 5.779, 16.4], [0.328, 7.123, 9.064], [8.133, 7.706, 12.616], [4.697, 7.892, 16.097], [1.412, 5.368, 11.028], [0.644, 3.569, 8.972], [4.739, 2.2, 7.817], [10.146, 8.079, 6.69], [4.772, 8.794, 7.078], [7.629, 6.406, 11.846], [6.522, 4.073, 8.152], [7.016, 1.912, 6.54], [3.622, 9.763, 9.257], [6.17, 6.789, 8.199], [2.666, 0.435, 11.481], [5.922, 2.996, 7.061], [5.887, 7.631, 6.826], [6.633, 1.182, 10.444], [8.675, 8.676, 7.173], [2.202, 2.978, 11.249], [8.685, 10.321, 7.222], [10.158, 3.447, 11.424], [0.257, 4.085, 6.365], [2.465, 3.141, 6.989], [5.535, 9.296, 16.173], [2.119, 8.528, 7.507], [7.323, 1.287, 8.988], [10.026, 3.853, 7.818], [3.101, 0.407, 6.921], [5.366, 3.873, 5.801], [4.648, 6.005, 11.466], [0.922, 7.451, 7.57], [7.309, 3.324, 12.558], [3.73, 5.062, 12.429], [9.201, 5.213, 8.218], [2.379, 6.035, 12.163], [5.174, 5.184, 10.188], [3.167, 1.871, 7.669], [7.318, 8.254, 6.336], [10.077, 2.446, 22.082], [8.722, 9.45, 23.542], [3.472, 5.946, 23.552], [8.722, 5.946, 23.544], [10.09, 5.945, 22.075], [7.421, 4.194, 23.181], [10.09, 9.447, 22.074], [10.485, 4.298, 18.336], [6.238, 9.449, 13.586], [7.19, 9.46, 19.864], [2.175, 7.696, 23.182], [7.427, 7.697, 23.174], [2.186, 5.724, 19.309], [8.664, 0.71, 21.592], [6.272, 2.448, 23.61], [0.494, 2.272, 18.045], [8.281, 7.672, 19.464], [3.414, 4.189, 21.601], [5.731, 6.668, 15.837], [2.168, 0.698, 23.189], [1.615, 0.43, 18.334], [1.553, 8.084, 18.707], [7.465, 5.588, 19.117], [8.496, 8.423, 15.28], [5.763, 9.545, 18.332], [1.02, 2.446, 23.612], [5.943, 4.194, 21.797], [7.522, 2.266, 16.812], [3.537, 4.164, 19.522], [4.838, 5.947, 22.08], [0.694, 4.194, 21.799], [6.282, 5.952, 23.602], [9.752, 9.426, 19.79], [9.95, 2.354, 19.982], [3.426, 7.698, 21.598], [5.942, 0.7, 21.798], [4.826, 2.448, 22.089], [9.507, 7.712, 17.809], [3.321, 0.917, 19.399], [4.696, 5.96, 19.898], [6.283, 9.445, 23.604], [6.741, 7.686, 18.128], [5.953, 7.698, 21.786], [9.411, 2.785, 16.458], [7.421, 0.699, 23.181], [7.764, 2.68, 18.816], [4.837, 9.448, 22.082], [0.306, 9.522, 17.782], [3.464, 2.449, 23.57], [3.301, 7.501, 19.479], [8.665, 4.187, 21.593], [8.872, 4.226, 19.524], [1.031, 5.95, 23.606], [10.354, 10.171, 15.874], [3.471, 9.449, 23.554], [4.607, 2.467, 20.006], [0.694, 0.701, 21.798], [3.413, 0.71, 21.603], [6.004, 5.662, 17.635], [4.311, 9.376, 19.917], [2.169, 4.194, 23.188], [8.714, 2.448, 23.561], [9.859, 6.142, 19.928], [0.705, 7.697, 21.789], [2.214, 2.725, 19.107], [8.677, 7.699, 21.588], [8.372, 0.658, 19.498], [0.683, 6.235, 18.024], [0.793, 7.841, 16.146], [1.03, 9.444, 23.605], [9.617, 0.718, 17.978], [9.086, 10.143, 13.39], [4.392, 0.505, 17.934], [6.994, 0.559, 17.934], [7.798, 0.485, 15.475], [2.029, 7.05, 15.148], [3.518, 7.963, 15.031], [1.475, 3.256, 16.463], [6.154, 10.471, 15.004], [2.985, 4.222, 16.356], [10.443, 4.029, 15.738], [6.82, 4.127, 16.738], [8.581, 2.577, 13.269], [4.216, 4.513, 17.665], [6.967, 7.65, 14.446], [9.886, 5.652, 16.207], [9.593, 7.348, 16.027], [7.725, 9.464, 12.545], [5.935, 3.232, 13.382], [4.729, 8.68, 12.58]]}, "run_times": ["melt and quench of 2 cells with the learned potential PET-MAD, 64 runs (162 atoms): 2,732 to 5,122 s each on 4 vCPUs (AMD EPYC, Intel Xeon).", "r²SCAN relaxation, 128 runs (162 atoms): 128 to 1,038 s each on 16 vCPUs (AMD EPYC, Intel Xeon).", "HSE06 single point, 4 runs (162 atoms): 562 to 957 s each on 16 vCPUs (AMD EPYC, Intel Xeon)."]}